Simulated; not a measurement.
{"formula": "AgAu4Bi", "space_group": "P6/mmm", "property": "plasma frequency and Fermi velocity", "method": {"name": "r²SCAN", "program": "The DFT code and BoltzTraP2 26.3.1", "known_error": "In our tests on 28 metals, its plasma frequencies missed the measured ones by 13% in the median and were mostly too high, most of all in the magnets Fe and FeSn, at 1.7 and 2.6 times the measured."}, "notes": ["BoltzTraP2 interpolated the bands from 360 irreducible k-points. The sums over the Fermi surface are at 300 K, without spin–orbit coupling. The plasma frequency is Drude's, unscreened. All electrons are taken to have one mean free path λ, which isn't calculated. Correlations that make electrons heavier are left out."], "values": {"plasma_frequency_eV": 7.02, "rms_fermi_velocity_1e5_m_per_s": 11.0, "resistivity_times_mean_free_path_1e-16_ohm_m2": 11.3, "lowest_plasma_frequency_eV": 6.13, "highest_plasma_frequency_eV": 7.43, "resistivity_times_mean_free_path_along_best_axis_1e-16_ohm_m2": 10.3, "resistivity_times_mean_free_path_along_worst_axis_1e-16_ohm_m2": 14.0}, "structure": {"cell": {"a": 4.801, "c": 5.947}, "sites": [["Ag", "1a", 0, 0, 0], ["Au", "4h", "1/3", "2/3", 0.2374], ["Bi", "1b", 0, 0, 0.5]], "relaxed_in": "r²SCAN", "starting_structure": "a calculated one from the Alexandria database"}, "ground_state": {"method": "r²SCAN", "program": "dft", "energy_above_hull_meV_per_atom": 109, "magnetic_order": "none"}, "notes_on_the_results": {"notes": ["The plasma frequency is 7.43 eV in the ab plane and 6.13 along c, with a root mean square of 7.02. On their own k-mesh, these sums have 0.31 states per eV and atom at the Fermi level.", "The resistivity times λ is 10.3 × 10⁻¹⁶ Ω m² in the ab plane and 14.0 along c, with a harmonic mean of 11.3."]}, "run_times": {"this_property": ["r²SCAN single point with band energies, 2 runs (6 atoms, 448 k-points): 11 s (bands at 144 k-points) and 12 s (bands at 70 k-points) on 4 vCPUs.", "r²SCAN single point with band energies, 3 runs (6 atoms, 448 k-points): from 6 s to 9 s (both of those: bands at 320 k-points) on 16 vCPUs, summing to 21 s.", "BoltzTraP2, band interpolation and Boltzmann transport, 3 runs (6 atoms, 4 bands): from 7 s (70 irreducible k-points) to 8 s (360 irreducible k-points) on 4 vCPUs (AMD EPYC), summing to 22 s.", "Together these used 8.6 vCPU-minutes."]}}